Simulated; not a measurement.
{"step": "Ta((CH3)3CN)(N(CH3)2)2N* + H* → Ta((CH3)3CN)(N(CH3)2)N* + HN(CH3)2*", "face": "ε-TaN(10-11)", "about": "Part of a network of reactions for the thermal atomic layer deposition of TaN on itself. The slab was cut from the crystal at rev-vdW-DF2's lattice (a = 5.210, c = 2.913 Å), and is 9.2 Å thick, with its lowest 58% of atoms held and N outermost. In rev-vdW-DF2 it had the lowest surface energy of 12 endings with the film's own formula, of 4 low-index faces that aren't polar, each in its smallest cell. In rev-vdW-DF2's tests of this slab with Cl, CO and an adatom, a finer k-mesh than the energies' moved an energy of adsorption by up to 0.02 eV (0.7%), a wider cell (where the site was the same) by 0.006 eV (0.3%), and more held layers by 0.03 eV (1.1%), where the percentages are of those energies' mean size. Vibrations are taken on a rigid slab, so by the reduced mass the stretch of a bond to one of its N, other than H's, can be a quarter or more too low. The film is taken to be this form of the crystal, though it may grow in another, or be amorphous.", "method": "Plane-wave PAW DFT in our DFT code. rev-vdW-DF2 made the structures and vibrations, from starts that learned potentials proposed, and r²SCAN+rVV10, optB88-vdW and RPBE are single points on those structures. optB88-vdW is close kin to rev-vdW-DF2, so their agreement shows little, and RPBE has no dispersion, so it binds large fragments too weakly. A star marks what is adsorbed. Each fragment is alone in its cell on a clean face, where a film that grows is crowded and rough. Energies are electronic, with no zero-point energy unless they say so. The slab is Ta84N84, with its lowest 98 atoms held, in a cell of 1.96 nm² by 27.5 Å, with a dipole correction. Its k-mesh is 2×2 shifted for structures and 2×2 shifted for energies, which are extrapolated from a Gaussian smearing of 0.2 eV. Each energy had a search for lower electronic states. rev-vdW-DF2's also tested for a magnet, and the other methods have spin only where it found one. Wavenumbers are with the slab held still, so by the reduced mass the stretch of a bond to one of its atoms is too low, by up to about half where that atom is much the lighter. Reactants and products are each at their lowest found, and apart, from runs that aren't among those timed here. Atoms count as bonded within 1.22 times the sum of their covalent radii plus 0.1 Å, and hollows of different stacking aren't told apart.", "search": "The learned potential PET-MAD began 18 scans and 40 guesses with the bonds half made, and refined the lowest, which it also tried at 24 other places. Another learned potential climbed from 32 copies of the lowest tops. DFT tried 3 of the lowest paths, and a lower one may exist. Moves between sites and conformers are taken to be faster than the step. One calculator jumped between all these structures, which is the likely cause of any warning on its trajectory's energy.", "known_errors": ["Against 15 barriers of small molecules on Ru, Rh, Ir and NiAl, derived from measurements (three are those of functionals that match molecular beams, one of them RPBE), the mean absolute error was 0.41 eV (46% of the mean size) in rev-vdW-DF2, 0.50 (55%) in r²SCAN+rVV10, 0.35 (39%) in optB88-vdW and 0.16 (18%) in RPBE. On average rev-vdW-DF2 put the 7 from the gas 0.56 eV (77%) too low, the 5 splittings on the surface 0.29 eV (31%) too low and the 3 recombinations 0.28 eV (22%) too high. In rev-vdW-DF2, 29 differences between them of over 0.2 eV (0.87 on average) were 58% off, and 86% had the right sign. So rev-vdW-DF2 missed our pass mark (0.2 eV and 25%, with differences under 50% off and 85% right in sign). RPBE met it. Trends between faces are barely tested. No measured case had a halogen, a precursor or a large ligand, or was on Mo or a silicide.", "In all 26 whole reactions that were checked against tabulated enthalpies (of metal halides, carbonyls and RuO₄), all four methods put the way from the gaseous precursor to the film too far uphill, by a mean 1.6 to 1.9 eV a molecule (47% to 57% of the mean size). Their spread doesn't show this error, and how it's shared among the steps is unknown.", "A random 162 steps were searched again on PET-MAD alone, about three times as hard and from another seed. In rev-vdW-DF2 its top was over 0.1 eV lower (about 14% of a typical barrier) in 24, and that much higher in 11. Only 10 of the lower ones were converged saddles that lead to the products, and those were at most 0.5 eV lower.", "As a test of the program alone, VASP made r²SCAN+rVV10 single points on the same structures for 1099 steps of smaller fragments without spin. Its barriers differed from our DFT code's by a mean 0.004 eV (0.6% of their mean size), and by at most 0.03."], "outcome": "The top is a saddle that was converged on DFT's forces, with a negative curvature along its mode. DFT relaxations from its two sides gave the structures before and after it. Those could stop at 0.05 eV/Å, so either may be a shelf and no true minimum.", "top_above_the_reactants_eV": {"rev-vdW-DF2": 1.75, "r²SCAN+rVV10": 1.83, "optB88-vdW": 1.9, "RPBE": 2.23, "range": "0.48 eV, 25% of their mean size (0.15 eV without RPBE)"}, "reaction_energy_eV": {"rev-vdW-DF2": -0.08, "r²SCAN+rVV10": -0.09, "optB88-vdW": 0.07, "RPBE": 0.04, "range": "0.16 eV, of values near zero (0.16 eV without RPBE)", "signs": "differ"}, "rates": {"about": "By transition-state theory, at kT/h over the highest in free energy of the top and the two sides, with no tunnelling, diffusion or count of equivalent paths. Where two fragments meet, a constant is per site, and is to be multiplied by both coverages. The adsorbate's atoms vibrate harmonically on a rigid slab, with imaginary modes and those under 50 cm⁻¹ raised to that, which understates the entropy of what is loosely bound.", "°C": [200, 300, 400], "forward": {"rev-vdW-DF2_zero_point_change_to_the_top_eV": 0.0, "rev-vdW-DF2_prefactor_over_the_top_at_300_°C_per_s": "9.4e+11", "log10_rate_constant_per_s": {"rev-vdW-DF2": [-6.7, -3.5, -1.2], "r²SCAN+rVV10": [-7.6, -4.2, -1.8], "optB88-vdW": [-8.3, -4.7, -2.2], "RPBE": [-11.9, -7.7, -4.8], "range": [5.2, 4.2, 3.6], "range_without_RPBE": [1.6, 1.2, 1.0]}}, "backward": {"rev-vdW-DF2_zero_point_change_to_the_top_eV": -0.18, "rev-vdW-DF2_prefactor_over_the_top_at_300_°C_per_s": "4.1e+11", "log10_rate_constant_per_s": {"rev-vdW-DF2": [-6.0, -2.9, -0.7], "r²SCAN+rVV10": [-7.0, -3.7, -1.4], "optB88-vdW": [-6.0, -2.9, -0.7], "RPBE": [-9.9, -6.1, -3.5], "range": [3.9, 3.2, 2.8], "range_without_RPBE": [1.0, 0.8, 0.7]}}}, "in_rev-vdW-DF2": {"apart": {"Ta((CH3)3CN)(N(CH3)2)2N*": "Ta to 1 N and 2 Ta; N to 1 Ta; N to 2 Ta", "H*": "H to 2 Ta", "Ta((CH3)3CN)(N(CH3)2)N*": "Ta to 2 N and 4 Ta; C to 1 Ta; H to 1 Ta; N to 2 Ta (×2)", "HN(CH3)2*": "N to 1 Ta"}, "along_the_path": {"before": {"eV_against_the_top_on_the_structures_mesh": -1.32, "parting_Ta1–N29_Å": 2.3, "forming_N29–H35_Å": 2.43, "bonded": "Ta to 2 N and 3 Ta; C to 1 Ta; H to 1 Ta; N to 1 Ta (×2); N to 2 Ta; H to 2 Ta"}, "top": {"eV_against_the_top_on_the_structures_mesh": 0.0, "parting_Ta1–N29_Å": 3.36, "forming_N29–H35_Å": 1.37, "bonded": "Ta to 2 N and 4 Ta; C to 1 Ta; H to 1 Ta; N to 1 Ta (×2); N to 2 Ta; H to 2 Ta"}, "after": {"eV_against_the_top_on_the_structures_mesh": -0.44, "parting_Ta1–N29_Å": 4.0, "forming_N29–H35_Å": 1.03, "bonded": "Ta to 2 N and 4 Ta; C to 1 Ta; H to 1 Ta; N to 1 Ta (×2); N to 2 Ta"}}, "at_the_top": {"bonds_to_the_slab_Å": {"Ta1–N(s)": [2.21, 2.23], "Ta1–Ta(s)": [2.78, 3.14, 3.23, 3.55], "C2–Ta(s)": [2.69], "H4–Ta(s)": [2.13], "N15–Ta(s)": [2.14], "N29–Ta(s)": [2.36], "N34–Ta(s)": [2.04, 2.14], "H35–Ta(s)": [1.93, 2.2]}, "own_bonds_Å": {"C2–H4": 1.14, "C2–C6": 1.55, "C6–C7": 1.54, "C6–C11": 1.53, "Ta1–N15": 2.08, "C6–N15": 1.49, "Ta1–N20": 2.01, "C16–N20": 1.45, "N20–C21": 1.46, "C25–N29": 1.47, "N29–C30": 1.47, "Ta1–N34": 1.96}, "bader_charge_e": -1.22, "bader_charges_e": {"Ta1": 2.22, "C2": -0.13, "C6": 0.36, "C7": 0.01, "C11": 0.02, "N15": -1.29, "C16": 0.34, "N20": -1.15, "C21": 0.32, "C25": 0.3, "N29": -1.02, "C30": 0.3, "N34": -1.44}, "work_function_eV": {"clean": 4.27, "with_it": 3.61}, "d_band_centre_of_the_bonded_atoms_when_clean_eV": 0.92, "largest_move_of_a_slab_atom_Å": 0.2, "wavenumbers_cm-1": "1068i 59 67 73 83 91 106 113 128 142 151 155 166 181 193 196 199 222 232 236 241 254 268 280 290 304 323 356 375 386 395 417 470 475 486 525 535 553 701 770 865 887 909 917 945 961 966 1006 1013 1039 1058 1059 1078 1106 1116 1124 1125 1145 1182 1184 1214 1236 1272 1341 1360 1370 1384 1396 1397 1407 1412 1424 1426 1430 1430 1432 1435 1439 1444 1453 1457 1459 1515 1591 2461 2838 2864 2871 2876 2907 2916 2921 2929 2937 2942 2944 2986 3002 3007 3008 3011 3023 3032 3049 3053", "structure_Å": "Ta1 0.00 0.00 1.16; C2 -1.31 4.26 1.78; H3 -2.25 4.04 1.23; H4 -0.48 4.75 1.17; H5 -1.55 4.94 2.61; C6 -0.67 2.94 2.28; C7 -1.73 2.25 3.17; H8 -2.60 1.98 2.57; H9 -1.32 1.34 3.63; H10 -2.05 2.93 3.98; C11 0.57 3.33 3.10; H12 1.28 3.88 2.47; H13 1.07 2.44 3.49; H14 0.28 3.97 3.95; N15 -0.27 2.06 1.15; C16 0.73 -0.38 4.19; H17 1.41 -1.19 4.53; H18 1.32 0.52 4.00; H19 0.04 -0.16 5.03; N20 -0.02 -0.78 3.01; C21 -0.80 -1.99 3.28; H22 -0.14 -2.83 3.55; H23 -1.49 -1.82 4.13; H24 -1.40 -2.27 2.41; C25 3.72 2.32 2.55; H26 3.44 3.32 2.19; H27 3.45 2.23 3.61; H28 4.83 2.22 2.48; N29 3.04 1.28 1.76; C30 3.47 -0.03 2.28; H31 3.36 -0.05 3.37; H32 4.53 -0.24 2.04; H33 2.86 -0.84 1.85; N34 -1.79 -0.51 0.54; H35 3.78 1.26 0.60; Ta(s) -0.80 -1.07 -1.28; Ta(s) -1.20 2.17 -0.77; Ta(s) 2.44 -1.57 -0.88; N(s) 0.30 0.73 -0.90; Ta(s) 2.21 1.76 -0.39; N(s) 0.67 -1.84 0.09; Ta(s) -1.42 5.63 -0.53; Ta(s) -3.47 0.01 -0.49; Ta(s) 4.91 0.85 -1.24"}}, "notes": ["Whatever has over nine atoms other than H is in a wider cell than the rest. Each energy is taken against its own cell's clean slab."], "run_times": ["a search for a fragment's poses with the learned potential PET-MAD (202 atoms): 2,939 s on 16 vCPUs (Intel Xeon).", "a search for a step's saddles with the learned potential PET-MAD (203 atoms): 6,841 s on 16 vCPUs (Intel Xeon).", "rev-vdW-DF2 search for a saddle and its ends in our DFT code, with the learned potential PET-MAD choosing the steps (203 atoms): 11,102 s on 16 vCPUs (Intel Xeon).", "rev-vdW-DF2 relaxation of a slab in our DFT code (168 atoms): 202 s on 16 vCPUs (Intel Xeon).", "a run of our DFT code that needed more memory, 2 runs (168 to 203 atoms): 312 to 489 s each on 16 vCPUs (AMD EPYC).", "rev-vdW-DF2 single point on a slab in our DFT code, with a search for lower electronic states, 2 runs (168 to 203 atoms): 679 to 890 s each on 32 vCPUs (AMD EPYC).", "r²SCAN+rVV10 single point on a slab in our DFT code, with a search for lower electronic states, 2 runs (168 to 203 atoms): 735 to 1,000 s each on 16 vCPUs (AMD EPYC, Intel Xeon).", "optB88-vdW single point on a slab in our DFT code, with a search for lower electronic states, 2 runs (168 to 203 atoms): 290 to 496 s each on 16 vCPUs (AMD EPYC, Intel Xeon).", "RPBE single point on a slab in our DFT code, with a search for lower electronic states, 2 runs (168 to 203 atoms): 207 to 431 s each on 16 vCPUs (AMD EPYC, Intel Xeon).", "rev-vdW-DF2 single point on a slab in our DFT code, with a search for lower electronic states (168 atoms): 192 s on 16 vCPUs (AMD EPYC).", "searches for saddles and their ends with a learned potential, and not DFT (203 atoms): 46 s on one shared H100.", "rev-vdW-DF2 force constants of an adsorbate by finite differences in our DFT code, 6 runs (203 atoms): 3,554 to 10,089 s each on 16 vCPUs (AMD EPYC, Intel Xeon)."]}